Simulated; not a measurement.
{"formula": "TlSbTe2", "space_group": "R-3m", "property": "orbital make-up of the electronic states", "method": {"name": "r²SCAN+rVV10, with Löwdin's projections of the states", "program": "our DFT code", "known_error": "In our tests on 61 crystals, our DFT code and VASP agreed within 0.05 eV on a centre and 1 point on a share nine times in ten, but another choice of orbitals often changes a share by 10 to 60% of itself, and typically moves a centre by 0.1 eV, or by 0.3 for an early metal's d and 0.7 for a metal's p."}, "notes": ["Our DFT code projects the states on free atoms' orbitals, made orthogonal by Löwdin's method, and our own script averages over energy, so counts and shares are approximate.", "A shell's centre is the mean energy of the middle 80% of its filled states, over all its element's atoms, and its marks are the means around their 10% and 90% points. Its count includes its share of the bonds, so a formally empty shell has one too.", "Energies are from the valence-band top, and states are counted down to −17 eV. A shell may have gaps between its marks, so its centre is a mean and needn't be a level. Weight in a distant band can pull a mark far out, and the centre too.", "The shares of the highest filled and the lowest empty state are means over any states that are degenerate with them. Those within 0.3 eV can differ, since a flatter band nearby can outweigh that state.", "The rest of the states lies in shells that aren't named, such as most elements' outer s, or in no orbital, as between the atoms.", "These states are calculated without spin–orbit coupling, which would split Sb 5p, Te 5p and Tl 6p, and could mix or swap the make-up of the band edges.", "The remaining notes are on the crystal's structure and ground state.", "The ground state's two gaps alone don't show whether spin–orbit coupling has inverted the bands.", "Without spin–orbit coupling, a narrow gap in r²SCAN+rVV10 of a compound of Sb, Te, Hg or Tl can be too wide as well as too narrow.", "With spin–orbit coupling a gap in r²SCAN+rVV10 is usually too narrow, unless the bands are inverted, so it needn't be nearer the real one than the gap without."], "caution": "The crystal's structure or ground state is in some doubt; see the notes after the results.", "structure": {"cell": {"a": 4.438, "c": 23.419}, "sites": [["Tl", "3a", 0, 0, 0], ["Sb", "3b", 0, 0, 0.5], ["Te", "6c", 0, 0, 0.2402]], "relaxed_in": "r²SCAN+rVV10", "starting_structure": "a measured one from the Crystallography Open Database"}, "values": {"filled_shells": {"Tl 6s": {"electrons_per_atom": 1.9, "centre_eV": -5.4, "lower_mark_eV": -6.9, "upper_mark_eV": -1.4}, "Tl 6p": {"electrons_per_atom": 1.2, "centre_eV": null, "lower_mark_eV": null, "upper_mark_eV": -1.2}, "Sb 5s": {"electrons_per_atom": 1.9, "centre_eV": -9.02, "lower_mark_eV": -12.5, "upper_mark_eV": -1.9}, "Sb 5p": {"electrons_per_atom": 2.7, "centre_eV": null, "lower_mark_eV": null, "upper_mark_eV": -2.3}, "Te 5s": {"electrons_per_atom": 1.8, "centre_eV": -11.32, "lower_mark_eV": -12.6, "upper_mark_eV": -7.5}, "Te 5p": {"electrons_per_atom": 4.3, "centre_eV": -2.75, "lower_mark_eV": -6.1, "upper_mark_eV": -0.9}}, "shares_within_0.3_eV_of_the_valence_band_top_percent": {"Te 5p": 58, "Tl 6s": 16, "Sb 5s": 10, "Sb 5p": 9, "Tl 6p": 3, "Te 5s": 3, "the rest": 3}, "shares_within_0.3_eV_of_the_conduction_band_bottom_percent": {"Sb 5p": 42, "Tl 6p": 19, "Te 5p": 17, "Te 5s": 16, "Tl 6s": 2, "Sb 5s": 1, "the rest": 3}, "shares_of_the_highest_filled_state_percent": {"Te 5p": 63, "Tl 6s": 21, "Sb 5s": 12, "the rest": 4}, "shares_of_the_lowest_empty_state_percent": {"Sb 5p": 53, "Te 5s": 21, "Tl 6p": 14, "Te 5p": 8, "the rest": 3}}, "ground_state": {"method": "r²SCAN+rVV10", "program": "our DFT code", "energy_above_hull_meV_per_atom": 0, "magnetic_order": "none"}, "notes_on_the_results": {"notes": ["Part of Tl 6p lies far down, among the s bands, which pull its lower mark down to −11.9 eV, and can pull its centre too, which comes out at −4.33 eV, so neither is given as a value.", "Part of Sb 5p lies far down, among the s bands, which pull its lower mark down to −9.2 eV, and can pull its centre too, which comes out at −4.05 eV, so neither is given as a value.", "The remaining notes are on the crystal's structure and ground state.", "Learned potentials relaxed some other structures of this formula and put them higher, and DFT didn't calculate them, so one may still be lower."]}, "run_times": {"this_property": ["Our DFT code, r²SCAN+rVV10 single point with density of states (4 atoms, 8×8×8 k-mesh, 15×15×15 k-mesh for the density of states): 9 s on 16 vCPUs (AMD EPYC)."]}}